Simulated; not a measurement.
{"formula": "Mg4SnS6", "space_group": "Cc", "property": "electric field gradients and quadrupole couplings", "method": {"name": "r²SCAN", "program": "dft", "known_error": "In our tests on 74 crystals, 83 quadrupole couplings of various elements lay typically 10% from the measured ones, and within 25% four times in five, though small ones can be far off."}, "notes": ["The gradients are for atoms at rest. Vzz is the tensor's principal value of largest size. A coupling is the size of eQVzz/h, for the isotope's tabulated quadrupole moment Q (Stone, IAEA, INDC(NDS)-0833, 2021). A site's number counts its element's sites in the structure's order.", "Spin–orbit coupling is left out, which can move the gradients at and beside Sn. In our tests it moved some heavy elements' by next to nothing, and Bi's in Bi₂Se₃ by over half.", "The remaining notes are on the crystal's structure and ground state.", "The gap in r²SCAN is typically 20 to 30% too narrow, by our tests."], "caution": "Some of these results are doubtful; see the notes after them.", "structure": {"cell": {"a": 11.871, "b": 7.165, "c": 12.551, "beta": 107.29}, "sites": [["Mg", "4a", 0, 0.0427, 0], ["Mg", "4a", 0.1518, 0.3853, 0.5373], ["Mg", "4a", 0.1878, 0.1742, 0.8363], ["Mg", "4a", 0.3432, 0.2374, 0.1817], ["Sn", "4a", 0.4273, 0.2707, 0.7585], ["S", "4a", 0.0393, 0.2149, 0.6472], ["S", "4a", 0.115, 0.1542, 0.3804], ["S", "4a", 0.1665, 0.2759, 0.0194], ["S", "4a", 0.3131, 0.4936, 0.3158], ["S", "4a", 0.3603, 0.2561, 0.5637], ["S", "4a", 0.3671, 0.0046, 0.3311]], "relaxed_in": "r²SCAN", "starting_structure": "a calculated one from the Alexandria database"}, "values": {"sites": {"Mg1": {"Vzz_1e21_V_per_m2": -0.71, "asymmetry": 0.76, "Vzz_axis": "towards a neighbouring S", "isotope": "25Mg", "quadrupole_coupling_size_MHz": 3.43, "highest_NQR_line_MHz": 0.945}, "Mg2": {"Vzz_1e21_V_per_m2": 1.77, "asymmetry": 0.83, "Vzz_axis": "at 83° to its shortest bond (to S)", "isotope": "25Mg", "quadrupole_coupling_size_MHz": 8.5, "highest_NQR_line_MHz": 2.31}, "Mg3": {"Vzz_1e21_V_per_m2": 1.27, "asymmetry": 0.73, "Vzz_axis": "at 87° to its shortest bond (to S)", "isotope": "25Mg", "quadrupole_coupling_size_MHz": 6.12, "highest_NQR_line_MHz": 1.69}, "Mg4": {"Vzz_1e21_V_per_m2": 1.34, "asymmetry": 0.79, "Vzz_axis": "at 72° to its shortest bond (to S)", "isotope": "25Mg", "quadrupole_coupling_size_MHz": 6.45, "highest_NQR_line_MHz": 1.77}, "Sn": {"Vzz_1e21_V_per_m2": -8.29, "asymmetry": 0.72}, "S1": {"Vzz_1e21_V_per_m2": -2.8, "asymmetry": 0.38, "isotope": "33S", "quadrupole_coupling_size_MHz": 4.69, "highest_NQR_line_MHz": 2.4}, "S2": {"Vzz_1e21_V_per_m2": 12.1, "asymmetry": 0.24, "isotope": "33S", "quadrupole_coupling_size_MHz": 20.4, "highest_NQR_line_MHz": 10.3}, "S3": {"Vzz_1e21_V_per_m2": -1.75, "asymmetry": 0.95, "isotope": "33S", "quadrupole_coupling_size_MHz": 2.94, "highest_NQR_line_MHz": 1.67}, "S4": {"Vzz_1e21_V_per_m2": 8.03, "asymmetry": 0.25, "isotope": "33S", "quadrupole_coupling_size_MHz": 13.5, "highest_NQR_line_MHz": 6.81}, "S5": {"Vzz_1e21_V_per_m2": 14.1, "asymmetry": 0.36, "isotope": "33S", "quadrupole_coupling_size_MHz": 23.6, "highest_NQR_line_MHz": 12.0}, "S6": {"Vzz_1e21_V_per_m2": 10.6, "asymmetry": 0.36, "isotope": "33S", "quadrupole_coupling_size_MHz": 17.7, "highest_NQR_line_MHz": 9.06}}}, "ground_state": {"method": "r²SCAN", "program": "dft", "energy_above_hull_meV_per_atom": 109, "magnetic_order": "none"}, "notes_on_the_results": {"notes": ["Where the asymmetry is near 1, Vzz's sign and axis say little."]}, "run_times": {"this_property": ["r²SCAN single point with electric field gradients (22 atoms, 72 k-points): 13 s on 16 vCPUs (AMD EPYC)."]}}